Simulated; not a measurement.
{"formula": "Co3Se4O10Cl2", "space_group": "C2/m", "property": "electric field gradients and quadrupole couplings", "method": {"name": "r²SCAN+U (U = 2.3 eV on Co)", "program": "dft", "known_error": "In our tests on 74 crystals, none a known magnet or with a U, 83 quadrupole couplings lay typically 10% from the measured ones, but small ones can be far off, and in four salts with nearly degenerate d orbitals Fe's Mössbauer splittings were mostly 1.6 to 3 times too large."}, "notes": ["The gradients are for atoms at rest. Vzz is the tensor's principal value of largest size. A coupling is the size of eQVzz/h, for the isotope's tabulated quadrupole moment Q (Stone, IAEA, INDC(NDS)-0833, 2021). A site's number counts its element's sites in the structure's order.", "The remaining notes are on the crystal's structure and ground state.", "In our tests on oxides, the gap in r²SCAN with a U missed measured ones by 0.5 eV on average, and was about as often too wide as too narrow.", "r²SCAN+U can choose the wrong magnetic order, or give one to a crystal that really has none."], "caution": "Some of these results are doubtful; see the notes after them.", "values": {"sites": {"Co1": {"Vzz_1e21_V_per_m2": -13.5, "asymmetry": 0.37, "isotope": "59Co", "quadrupole_coupling_size_MHz": 137, "highest_NQR_line_MHz": 29.0}, "Co2": {"Vzz_1e21_V_per_m2": -8.14, "asymmetry": 0.99, "isotope": "59Co", "quadrupole_coupling_size_MHz": 82.7, "highest_NQR_line_MHz": 15.9}, "Se": {"Vzz_1e21_V_per_m2": -37.5, "asymmetry": 0.45}, "Cl": {"Vzz_1e21_V_per_m2": 1.27, "asymmetry": 0.69, "isotope": "35Cl", "quadrupole_coupling_size_MHz": 2.51, "highest_NQR_line_MHz": 1.35}, "O1": {"Vzz_1e21_V_per_m2": 17.2, "asymmetry": 0.56, "isotope": "17O", "quadrupole_coupling_size_MHz": 10.6, "highest_NQR_line_MHz": 3.03}, "O2": {"Vzz_1e21_V_per_m2": 13.5, "asymmetry": 0.34, "isotope": "17O", "quadrupole_coupling_size_MHz": 8.33, "highest_NQR_line_MHz": 2.44}, "O3": {"Vzz_1e21_V_per_m2": 14.2, "asymmetry": 0.35, "isotope": "17O", "quadrupole_coupling_size_MHz": 8.82, "highest_NQR_line_MHz": 2.58}}}, "structure": {"cell": {"a": 7.261, "b": 13.992, "c": 5.88, "beta": 107.32}, "sites": [["Co", "2a", 0, 0, 0], ["Co", "4h", 0, 0.1285, 0.5], ["Se", "8j", 0.1521, 0.3386, 0.7749], ["Cl", "4i", 0.2103, 0, 0.7482], ["O", "4h", 0, 0.387, 0.5], ["O", "8j", 0.1403, 0.1085, 0.2363], ["O", "8j", 0.1877, 0.2253, 0.7126]], "relaxed_in": "r²SCAN+U (U = 2.3 eV on Co)", "starting_structure": "a calculated one from the Materials Project"}, "ground_state": {"method": "r²SCAN+U", "program": "dft", "energy_above_hull_meV_per_atom": 0, "magnetic_order": "ferrimagnetic"}, "notes_on_the_results": {"notes": ["By Löwdin's projections, Cl's p orbital along the axis of Vzz holds 1.87 electrons, and the two across it 1.87 each on average. These counts move charge from anions to cations, so they compare only between sites with like neighbours, and to about 0.03 electron. In our tests an imbalance of under 0.2 electron followed the gradient poorly.", "The gradients are those of the magnetic state, whose order, uneven filling of the orbitals or slight distortion can give a site a gradient or an asymmetry that the structure's symmetry forbids. Where it makes a site's atoms differ, the largest is given. Vzz runs from +1.06 to +1.27 at Cl. An NQR line leaves out the hyperfine field of that order, which would split it.", "Where the asymmetry is near 1, Vzz's sign and axis say little.", "The remaining notes are on the crystal's structure and ground state.", "The electrons with a U may settle in several states, and this is the lowest that a search found in this cell."]}, "run_times": {"this_property": ["r²SCAN+U single point with electric field gradients (19 atoms, 150 k-points, spin-polarised): 1.7 min on 16 vCPUs (AMD EPYC).", "r²SCAN+U single point (19 atoms, 150 k-points, spin-polarised): 2.0 min on 16 vCPUs (AMD EPYC).", "Together these used 60 vCPU-minutes."]}}